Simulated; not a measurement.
{"formula": "Eu2O2(SO4)", "space_group": "C2/c", "property": "sound speeds, the Debye temperature, and rough estimates of the thermal conductivity", "method": {"name": "Christoffel's equation for sound, starting from the crystal as relaxed in r²SCAN", "program": "dft", "run_in": "r²SCAN", "by_quantity": ["Debye temperature, longitudinal speed of sound, transverse speed of sound: r²SCAN, from the elastic constants"], "in_general": "The elastic constants, from strained cells in the ground state's own method, give the speeds and the Debye temperature. Cahill's model gives the conductivity of a glass, and Slack's formula a rough one for the crystal, with no scattering calculated and the anharmonicity guessed from Poisson's ratio. In our test on 51 measured crystals, with r²SCAN's elastic constants, Slack's was typically off by a factor of 2.6, either way. The ground state's own program gives the stresses. Our own scripts fit the elastic constants to them, and apply the published formulas.", "caveats": ["The ground state's runs didn't search the filling of the open d or f shell, so a state of lower energy, perhaps with a gap, may have been missed."]}, "caution": "Some of these results are doubtful; see the notes after them.", "structure": {"cell": {"a": 13.846, "b": 4.181, "c": 8.109, "beta": 107.41}, "sites": [["Eu", "8f", 0.1682, 0.0098, 0.0835], ["S", "4e", 0, 0.4477, 0.25], ["O", "8f", 0.0008, 0.2378, 0.3984], ["O", "8f", 0.0921, 0.3543, 0.7955], ["O", "8f", 0.2459, 0.4813, 0.6229]], "relaxed_in": "r²SCAN", "starting_structure": "a measured one from the Crystallography Open Database"}, "values": {"longitudinal_sound_speed_of_a_polycrystal_in_km/s": 5.33, "shear_sound_speed_of_a_polycrystal_in_km/s": 2.72, "Debye_mean_of_the_sound_speeds_in_km/s": 3.03, "highest_sound_speed_in_any_direction_in_km/s": 5.62, "lowest_sound_speed_in_any_direction_in_km/s": 2.35, "acoustic_impedance_of_a_polycrystal_in_MRayl": 34.1, "Debye_temperature_from_the_elastic_constants_in_K": 390, "least_lattice_thermal_conductivity_at_300_K_by_Cahill's_model_in_W/(m_K)": 0.98, "lattice_thermal_conductivity_at_300_K_by_Slack's_formula_in_W/(m_K)": null}, "notes_on_the_results": {"notes": ["Sound, from the elastic constants by the DFT code's r²SCAN: in a polycrystal 5.33 km/s lengthwise and 2.72 in shear, from a bulk modulus of 119 GPa, a shear modulus of 47.4 GPa and a density of 6.41 g/cm³. Its acoustic impedance is 34.1 MRayl.", "The three waves' speeds in km/s are 5.13, 2.63 and 2.44 along a; 5.46, 3.25 and 2.43 along b; 5.34, 3.22 and 2.88 along c. Over all directions they range from 2.35 to 5.62.", "Debye temperature: 390 K, from a mean speed of 3.03 km/s, which is over the single crystal's directions and weights the slowest waves most.", "Cahill's model gives 0.98 W/(m K) at 300 K for the conductivity that its lattice would have as a glass, which is roughly the least that it could have.", "In r²SCAN it is a metal, whose electrons carry and scatter heat, so Slack's estimate is left out.", "A strain moves atoms by up to 0.07 Å, so a constant may depend on the strain's size."]}, "run_times": {"this_calculation": ["r²SCAN relaxation in a fixed cell for the elastic constants, 9 runs (18 atoms, 1,183 k-points, spin-polarised): from 7.5 min (4 steps) to 1.8 h (7 steps) on 16 vCPUs, summing to 7.1 h.", "r²SCAN single point for the elastic constants (18 atoms, 1,183 k-points, spin-polarised): 5.2 min on 16 vCPUs (Intel Xeon).", "Together these used 116 vCPU-hours."]}}